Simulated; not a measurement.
{"formula": "PuH2Cl6", "space_group": "C2/c", "property": "band gap", "method": {"name": "HSE06, without phonons or spin–orbit coupling", "program": "dft", "known_error": "We have no test on such magnets, and in our tests on four magnetic dioxides of actinides HSE06 missed the measured gap by 0.3 eV on average."}, "notes": ["The least direct gap is taken within one spin.", "Spin–orbit coupling, which is left out, splits a partly filled f shell, and may change this gap markedly.", "Coordinates of k are in the reciprocal axes of the conventional cell.", "The remaining notes are on the crystal's structure and ground state.", "A partly filled 5f shell has several states in r²SCAN, and a calculation can end in one that is up to 0.1 eV per atom above the lowest, with another gap and another ranking of the magnetic orders.", "r²SCAN puts the filled 5f levels of plutonium too high and the empty ones too low, so the real gap may be much wider than r²SCAN's, as it was by 1.5 to 2 eV in our tests of three dioxides.", "r²SCAN+rVV10 can choose the wrong magnetic order, or give one to a crystal that really has none."], "caution": "The crystal's structure or ground state is in some doubt; see the notes after the results.", "values": {"band_gap_eV": 2.35, "gap_type": "indirect", "valence_top_at": "zone-boundary point k = (1, 0, −0.5)", "conduction_bottom_at": "Γ", "least_direct_gap_eV": 2.42, "least_direct_gap_at": "Γ", "band_gap_with_spin_orbit_eV": null}, "structure": {"cell": {"a": 12.373, "b": 11.056, "c": 6.653, "beta": 98.67}, "sites": [["Pu", "4e", 0, 0.1093, 0.25], ["H", "8f", 0.1217, 0.4643, 0.7863], ["Cl", "8f", 0.1164, 0.0731, 0.615], ["Cl", "8f", 0.1272, 0.2583, 0.1344], ["Cl", "8f", 0.1297, 0.4111, 0.6163]], "relaxed_in": "r²SCAN+rVV10", "starting_structure": "a calculated one from the Alexandria database"}, "ground_state": {"method": "r²SCAN+rVV10", "program": "dft", "energy_above_hull_meV_per_atom": 58, "band_gap_eV": 1.03, "band_gap_with_spin_orbit_eV": 1.0, "magnetic_order": "ferromagnetic", "kind_of_order_is_decided_in_this_method": false}, "notes_on_the_results": {"notes": ["Both edges belong to the majority spin.", "HSE06 with spin–orbit coupling isn't set up here for magnets. The change that the coupling makes in r²SCAN+rVV10 would leave a gap of 2.32 eV, but what it does to this partly filled shell there needn't hold in HSE06.", "The remaining notes are on the crystal's structure and ground state.", "The ground state's moments on plutonium are the spins alone, without the orbital moments that spin–orbit coupling brings. The real moments on plutonium, and their order, may be quite different, or they may vanish.", "The magnetic order is undecided, since the lowest states are too close to rank with confidence.", "The magnetic order is in doubt, since the runs that ranked the orders may have filled the orbitals differently."]}, "run_times": {"this_property": ["HSE06 single point with band energies, 2 runs (18 atoms, 16 k-points, bands at 2 k-points, spin-polarised): 7.1 to 11 min each on 16 vCPUs.", "PBEsol+U single point, 2 runs (18 atoms, 9 k-points, spin-polarised): 27 to 40 s each on 4 vCPUs (Intel Xeon).", "PBEsol+U search for the lowest filling of the orbitals (18 atoms, 9 k-points, spin-polarised, light settings): 2.8 min on 4 vCPUs (Intel Xeon).", "Together these used 5.0 vCPU-hours."]}}